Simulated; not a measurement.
{"formula": "Ba3NpHf2O9", "space_group": "P-3m1", "property": "refractive index and optical absorption", "method": {"name": "r²SCAN by independent particles, moved to HSE06's gap, without excitons, local fields, phonons or spin–orbit coupling", "program": "dft", "known_error": "We have no test on magnets, and in our tests on 54 other crystals with direct gaps over 1.2 eV, it missed the refractive index measured below the gap by 3% on average."}, "notes": ["Spin–orbit coupling, which is left out, splits a partly filled f shell, and may change the gap and this spectrum markedly.", "The onsets share the error of HSE06's gap. We have no test on such magnets, and in our tests on four magnetic dioxides of actinides HSE06 missed the measured gap by 0.3 eV on average.", "The remaining notes are on the crystal's structure and ground state.", "A partly filled 5f shell has several states in r²SCAN, and a calculation can end in one that is up to 0.1 eV per atom above the lowest, with another gap and another ranking of the magnetic orders.", "The ground state's moments on neptunium are the spins alone, without the orbital moments that spin–orbit coupling brings. The real moments on neptunium, and their order, may be quite different, or they may vanish.", "r²SCAN puts the filled 5f levels of neptunium too high and the empty ones too low, so the real gap may be much wider than r²SCAN's, as it was by 1.5 to 2 eV in our tests of three dioxides.", "With spin–orbit coupling a gap in r²SCAN is usually too narrow, so it needn't be nearer the real one than the gap without.", "r²SCAN can choose the wrong magnetic order, or give one to a crystal that really has none."], "caution": "Some of these results are doubtful; see the notes after them.", "structure": {"cell": {"a": 6.02, "c": 7.398}, "sites": [["Ba", "1a", 0, 0, 0], ["Ba", "2d", "1/3", "2/3", 0.328], ["Np", "1b", 0, 0, 0.5], ["Hf", "2d", "1/3", "2/3", 0.8401], ["O", "3e", 0.5, 0, 0], ["O", "6i", 0.1721, 0.8279, 0.6761]], "relaxed_in": "r²SCAN", "starting_structure": "a calculated one from the Alexandria database"}, "values": {"refractive_index_at_long_wavelengths": 1.98, "electronic_permittivity": 3.91, "refractive_index_at_589_nm": 2.01, "birefringence_at_long_wavelengths": 0.003, "birefringence_at_589_nm": 0.004, "abbe_number": 41, "onset_of_direct_absorption_at_1_per_μm_eV": 4.11, "onset_above_band_gap_eV": 0.4, "onset_of_direct_absorption_at_10_per_μm_eV": 6.44, "direct_absorption_at_589_nm_per_μm": 0, "efficiency_of_an_ideal_solar_cell_0.5_μm_thick_by_direct_absorption_percent": 0.1}, "ground_state": {"method": "r²SCAN", "program": "dft", "energy_above_hull_meV_per_atom": 19, "magnetic_order": "antiferromagnetic", "kind_of_order_is_decided_in_this_method": false}, "notes_on_the_results": {"notes": ["Every transition is moved up by 1.98 eV, which makes the least direct gap 3.73 eV, as in HSE06. The band gap in HSE06 is 3.71 eV, and without phonons nothing is absorbed between the two.", "The transition across r²SCAN's least direct gap is forbidden or nearly so: its Kane energy 2|p|²/m is under 0.01 eV. No transition at that point up to 3.0 eV higher has a mean Kane energy of 1 eV.", "Direct absorption that is under 1 per μm, but can still matter in a thick piece, begins at the least direct gap of 3.73 eV.", "The polarisations' onsets lie close together: their spread, from where one reaches 1 per μm to where all do, is 0.08 eV.", "Up to 11 eV, the mean ε₂, smoothed by 0.1 eV, has peaks of 0.77 at 4.8 eV and 6.7 at 9.5 eV.", "The shift exceeds the gap that it corrects, so the strength of the absorption near the edge is uncertain. Where that absorption is strong, the index is uncertain too, even at long wavelengths. In a magnet one shift for all transitions is crude, and those within an ion's own shell, which colour many such crystals, are missing. With Np, spin–orbit coupling could lower the edge by anything from almost nothing to about 1.2 eV, and no value from this spectrum is corrected for that. If p, d or f levels of Np form a band edge, spin–orbit coupling mixes them, which can brighten a weak or forbidden transition, though not one that parity forbids. r²SCAN misplaces the f levels of Np, so the transitions from or to them are unreliable.", "The order of its spins splits polarisations that the given structure makes alike, so the spread of the onsets is unsure, and the birefringence may owe something to that order.", "The remaining notes are on the crystal's structure and ground state.", "The magnetic order is undecided, since the states that were compared may fill their orbitals differently.", "The ground state's band edges weren't searched for again with spin–orbit coupling, so its gap with that may be too wide."]}, "run_times": {"this_property": ["HSE06 single point with band energies, 2 runs (30 atoms, 18 k-points, bands at 7 k-points, spin-polarised): 24 to 43 min each on 16 vCPUs (Intel Xeon).", "PBEsol+U single point, 2 runs (30 atoms, 8 k-points, spin-polarised): 35 to 81 s each on 4 vCPUs (Intel Xeon).", "PBEsol+U single point (30 atoms, 8 k-points, spin-polarised): 2.4 min on 16 vCPUs (Intel Xeon).", "PBEsol+U search for the lowest filling of the orbitals (30 atoms, 8 k-points, spin-polarised, light settings): 12 min on 4 vCPUs (Intel Xeon).", "r²SCAN single point with independent-particle optics, 2 runs (30 atoms, 72 k-points, spin-polarised): 7.7 min (1 k-point for the optics, 118 empty bands) and 32 min (170 empty bands, k·p interpolation between the k-points) on 32 vCPUs (Intel Xeon).", "Together these used 41 vCPU-hours."]}}